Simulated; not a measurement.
{"formula": "Fe2Co", "space_group": "P-3m1", "property": "magnetic moments under pressure", "method": {"name": "r²SCAN, from cells of slightly less and more volume with the shape and atoms relaxed, at 0 K", "program": "dft", "known_error": "In our tests of r²SCAN on three strongly magnetic metals, the net moment's fall with pressure was within 12% of the measured one in two of them, but three times too small in YFe₂, and in 29 crystals whose d ln m/d ln V was 1 or more, another meta-GGA found no magnetic order in half, and typically differed by a factor of two in the rest."}, "notes": ["The remaining notes are on the crystal's structure and ground state.", "r²SCAN puts the magnetic metals Cr, Fe and Co too low in energy beside many of their compounds, so one that has been made can seem unstable, most of all where that element is among its competing phases.", "r²SCAN can give a metal moments that are too large, or that the real one lacks, and can choose the wrong order."], "structure": {"cell": {"a": 4.01, "c": 4.918}, "sites": [["Fe", "1a", 0, 0, 0], ["Fe", "1b", 0, 0, 0.5], ["Fe", "2d", "1/3", "2/3", 0.1673], ["Co", "2d", "1/3", "2/3", 0.667]], "relaxed_in": "r²SCAN", "starting_structure": "a calculated one from the Alexandria database"}, "values": {"log_moment_slope_with_log_volume": 0.46, "hydrostatic_bulk_modulus_GPa": 197}, "ground_state": {"method": "r²SCAN", "program": "dft", "energy_above_hull_meV_per_atom": 6, "magnetic_order": "ferromagnetic"}, "notes_on_the_results": {"notes": ["With 2% less and more volume (steps of 0.02 in ln V), and the shape and atoms relaxed, in the same magnetic order, the pressure changes by +4.13 and −3.73 GPa, which is a bulk modulus of 197 GPa. Each 1% of volume changes a by 0.33% and c by 0.34%.", "The integral of the spin density's size, which is 2.71 μB per atom, changes by −0.90% when squeezed and by +0.92% when stretched, so d ln m/d ln V is 0.46. The net moment changes by −0.045 and +0.049 μB per formula unit."]}, "run_times": {"this_property": ["r²SCAN relaxation in a fixed cell, 5 runs (6 atoms, 1,152 k-points, spin-polarised): from 9 s to 15 s (both of those: 3 steps) on 16 vCPUs (AMD EPYC), summing to 59 s."]}}